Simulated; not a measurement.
{"formula": "Ni6PtSb", "space_group": "Fm-3m", "property": "relaxed structure and formation energy", "method": {"name": "r²SCAN", "program": "dft", "known_error": "On magnetic metals in our tests, it missed measured formation enthalpies by 0.08 eV per atom and volumes by 2% on average. Its competing phases and elements may have used any of our builds. Put on one zero, their energies agreed within 0.13 meV per atom in nine of ten, but about one magnetic run in fifty ended in another state."}, "notes": ["A learned potential took the relaxation's first steps, and DFT finished it. No distortion of lower symmetry was looked for, except any that an order of spins or orbitals brings, so the crystal may be unstable against one.", "The values with spin–orbit coupling rest on a further run, with no atom moved and the spins started along c. All the others leave it out.", "The hull is built from a list of measured and predicted phases of these elements, in the same method. Most of those were relaxed by a learned potential and then loosely by DFT, which in a few left the potential's cell as it was.", "In our tests the cohesive energies of 22 transition metals missed by 0.4 eV per atom on average, and a compound carries its elements' errors in proportion.", "The states at the Fermi level are averaged over about 0.1 eV.", "The formation energy is relative to ferromagnetic fcc Ni, fcc Pt and rhombohedral Sb.", "Our list of phases has no other structure of this formula, so none was compared.", "r²SCAN can give a metal moments that are too large, or that the real one lacks, and can choose the wrong order."], "structure": {"cell": {"a": 7.323}, "sites": [["Ni", "24d", 0, 0.25, 0.25], ["Pt", "4a", 0, 0, 0], ["Sb", "4b", 0.5, 0.5, 0.5]], "relaxed_in": "r²SCAN", "before_relaxation": {"source": "a calculated one, made by putting other elements into a structure from the Materials Project or the Crystallography Open Database and relaxing it with the learned potential PET-OMat", "space_group": "Fm-3m", "cell": {"a": 7.347}, "sites": [["Ni", "24d", 0, 0.25, 0.25], ["Pt", "4a", 0, 0, 0], ["Sb", "4b", 0.5, 0.5, 0.5]]}}, "values": {"formation_energy_eV_per_atom": -0.077, "energy_above_hull_meV_per_atom": 44, "cohesive_energy_eV_per_atom": 4.6, "band_gap_eV": 0.0, "states_at_fermi_level_per_eV_per_atom": 0.8, "unenhanced_sommerfeld_coefficient_mJ_per_K2_per_mol_of_atoms": 1.87, "density_g_per_cm3": 11.31, "volume_Å3_per_atom": 12.27, "magnetic_order": "ferromagnetic", "kind_of_order_is_decided_in_this_method": true, "net_moment_μB_per_formula_unit": 3.62, "formation_energy_with_spin_orbit_eV_per_atom": -0.075, "band_gap_with_spin_orbit_eV": 0.0, "states_at_fermi_level_with_spin_orbit_per_eV_per_atom": 0.83, "dimensions_of_bonding": 3, "is_polar": false, "nearest_neighbours_Å": {"Ni–Pt": 2.59, "Ni–Sb": 2.59}, "neighbours": {"Ni": "2 Pt at 2.59 Å, 8 Ni at 2.59 Å and 2 Sb at 2.59 Å [cuboctahedron]", "Pt": "12 Ni at 2.59 Å [cuboctahedron]", "Sb": "12 Ni at 2.59 Å [cuboctahedron]"}, "shortest_distances_of_other_pairs_Å": {"Pt–Sb": 3.66}, "lowest_mixture_of_other_formulas": [{"formula": "Ni", "share_of_atoms": 0.562}, {"formula": "Ni3Pt", "space_group": "Pm-3m", "share_of_atoms": 0.25, "formation_energy_eV_per_atom": -0.09, "structure_is_from": "the Materials Project"}, {"formula": "PtSb2", "space_group": "Pa-3", "share_of_atoms": 0.188, "formation_energy_eV_per_atom": -0.53, "structure_is_from": "the Materials Project"}], "energy_above_that_mixture_meV_per_atom": 44}, "run_times": {"relaxation_and_ground_state": ["The learned potential PET-OMat, first guess at the structure, which DFT may not use (8 atoms): 9 s on 4 vCPUs (AMD EPYC).", "r²SCAN single point, 10 runs: from 6 s (8 atoms, 432 k-points, light settings) to 30 s (16 atoms, 216 k-points, spin-polarised, light settings) on 4 vCPUs (AMD EPYC), summing to 2.2 min.", "r²SCAN single point, 5 runs (spin-polarised): from 12 s (16 atoms, 256 k-points, light settings) to 39 s (8 atoms, 1,024 k-points) on 16 vCPUs (AMD EPYC), summing to 1.8 min.", "r²SCAN relaxation (8 atoms, 7×7×7 k-mesh, spin-polarised, 5 steps): 17 s on 4 vCPUs (AMD EPYC).", "r²SCAN relaxation, 2 runs (8 atoms, spin-polarised): 12 s (7×7×7 k-mesh, 5 steps) and 21 s (1,024 k-points, 6 steps) on 16 vCPUs (AMD EPYC).", "r²SCAN single point with band energies (8 atoms, 1,024 k-points, bands at 96 k-points, spin-polarised): 13 s on 16 vCPUs (AMD EPYC).", "r²SCAN single point with density of states (8 atoms, 6×6×6 k-mesh, 12×12×12 k-mesh for the density of states, spin-polarised): 20 s on 4 vCPUs (AMD EPYC).", "r²SCAN+SOC single point with density of states (8 atoms, 6×6×6 k-mesh, 12×12×12 k-mesh for the density of states): 30 s on 16 vCPUs (AMD EPYC).", "Together these used 60 vCPU-minutes."]}}